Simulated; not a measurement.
{"formula": "La2MnIr4Ga3", "space_group": "P-4m2", "property": "relaxed structure and formation energy", "method": {"name": "r²SCAN", "program": "our DFT code", "known_error": "On magnetic metals in our tests, it missed measured formation enthalpies by 0.08 eV per atom and volumes by 2% on average. Its competing phases and elements may have used any of our builds. Put on one zero, their energies agreed within 0.13 meV per atom in nine of ten, but about one magnetic run in fifty ended in another state."}, "notes": ["A learned potential took the relaxation's first steps, and DFT finished it. No distortion of lower symmetry was looked for, except any that an order of spins or orbitals brings, so the crystal may be unstable against one.", "The values with spin–orbit coupling rest on a further run, with no atom moved and the spins started along c. All the others leave it out. In our tests on six compounds, our DFT code and VASP differed by 0.01 eV per atom on average in the coupling's effect on the formation energy.", "The hull is built from a list of measured and predicted phases of these elements, in the same method. Most of those were relaxed by a learned potential and then loosely by DFT, which in a few left the potential's cell as it was.", "In our tests the cohesive energies of 22 transition metals missed by 0.4 eV per atom on average, and a compound carries its elements' errors in proportion.", "The states at the Fermi level are averaged over about 0.1 eV.", "A label such as Ir1 counts that element's sites, in the structure's order.", "Our list of phases has no other structure of this formula, so none was compared.", "r²SCAN can give a metal moments that are too large, or that the real one lacks, and can choose the wrong order."], "values": {"formation_energy_eV_per_atom": -0.772, "energy_above_hull_meV_per_atom": 0, "cohesive_energy_eV_per_atom": 5.58, "band_gap_eV": 0.0, "states_at_fermi_level_per_eV_per_atom": 0.36, "unenhanced_sommerfeld_coefficient_mJ_per_K2_per_mol_of_atoms": 0.85, "density_g_per_cm3": 11.5, "volume_Å3_per_atom": 18.92, "magnetic_order": "antiferromagnetic", "kind_of_order_is_decided_in_this_method": true, "net_moment_μB_per_formula_unit": 0.0, "formation_energy_with_spin_orbit_eV_per_atom": -0.756, "band_gap_with_spin_orbit_eV": 0.0, "states_at_fermi_level_with_spin_orbit_per_eV_per_atom": 0.41, "dimensions_of_bonding": 3, "is_polar": false, "nearest_neighbours_Å": {"Ir–Ga": 2.49, "Mn–Ir": 2.54, "La–Ga": 3.26}, "neighbours": {"La": "6 Ga (4 at 3.26 and 2 at 3.44 Å), 8 Ir (4 at 3.27 and 4 at 3.31 Å) and 2 Mn at 3.44 Å", "Mn": "4 Ir at 2.54 Å, 4 Ga at 3.03 Å and 4 La at 3.44 Å [distorted cuboctahedron]", "Ir1 and Ir2": "4 Ga at 2.49 Å, 4 Ir at 3.03 Å and 4 La at 3.27 Å [distorted cuboctahedron]", "Ir3": "3 Ga (1 at 2.52 and 2 at 2.54 Å), 2 Mn at 2.54 Å and 4 La at 3.31 Å", "Ga1": "4 Ir at 2.54 Å, 4 Mn at 3.03 Å and 4 La at 3.44 Å [distorted cuboctahedron]", "Ga2": "5 Ir (4 at 2.49 and 1 at 2.52 Å) and 4 La at 3.26 Å"}, "shortest_distances_of_other_pairs_Å": {"Ga–Ga": 3.95}, "lowest_mixture_of_other_formulas": [{"formula": "LaIr2Ga2", "space_group": "P4/nmm", "share_of_atoms": 0.667, "formation_energy_eV_per_atom": -0.823, "structure_is_from": "OQMD"}, {"formula": "La2Ir2Ga", "space_group": "C2/c", "share_of_atoms": 0.167, "formation_energy_eV_per_atom": -0.852, "structure_is_from": "Alexandria"}, {"formula": "Mn2Ir", "space_group": "Cmcm", "share_of_atoms": 0.1, "formation_energy_eV_per_atom": -0.408, "structure_is_from": "Alexandria"}, {"formula": "MnIr", "space_group": "P4/mmm", "share_of_atoms": 0.067, "formation_energy_eV_per_atom": -0.471, "structure_is_by_analogy": true}], "energy_above_that_mixture_meV_per_atom": -9}, "structure": {"cell": {"a": 4.282, "c": 10.321}, "sites": [["La", "2g", 0, 0.5, 0.2611], ["Mn", "1a", 0, 0, 0], ["Ir", "1c", 0.5, 0.5, 0.5], ["Ir", "1d", 0, 0, 0.5], ["Ir", "2g", 0, 0.5, 0.8674], ["Ga", "1b", 0.5, 0.5, 0], ["Ga", "2g", 0, 0.5, 0.6231]], "relaxed_in": "r²SCAN", "before_relaxation": {"source": "a calculated one from the Alexandria database", "space_group": "P-4m2", "cell": {"a": 4.25, "c": 10.629}, "sites": [["La", "2g", 0, 0.5, 0.2575], ["Mn", "1a", 0, 0, 0], ["Ir", "1c", 0.5, 0.5, 0.5], ["Ir", "1d", 0, 0, 0.5], ["Ir", "2g", 0, 0.5, 0.8617], ["Ga", "1b", 0.5, 0.5, 0], ["Ga", "2g", 0, 0.5, 0.6246]]}}, "notes_on_the_results": {"notes": ["The formation energy is relative to double hcp La, antiferromagnetic δ-Mn (lower in r²SCAN than its usual form), fcc Ir and α-Ga."]}, "run_times": {"relaxation_and_ground_state": ["The learned potential PET-OMat, first guess at the structure, which DFT may not use (10 atoms): 10 s on 4 vCPUs (AMD EPYC).", "Our DFT code, r²SCAN single point, 3 runs (10 atoms, spin-polarised): from 16 s (64 k-points) to 26 s (256 k-points, light settings) on 4 vCPUs (AMD EPYC), summing to 63 s.", "Our DFT code, r²SCAN single point, 9 runs (spin-polarised): from 14 s (20 atoms, 128 k-points, light settings) to 1.8 min (40 atoms, 144 k-points) on 16 vCPUs, summing to 5.5 min.", "Our DFT code, r²SCAN relaxation, 3 runs (spin-polarised): from 14 s (10 atoms, 196 k-points, 5 steps) to 1.8 min (40 atoms, 49 k-points, 6 steps) on 16 vCPUs (AMD EPYC), summing to 2.7 min.", "Our DFT code, r²SCAN single point with band energies (20 atoms, 288 k-points, bands at 72 k-points, spin-polarised): 63 s on 16 vCPUs (AMD EPYC).", "Our DFT code, r²SCAN single point with density of states (20 atoms, 75 k-points, 600-point k-mesh for the density of states, spin-polarised): 46 s on 16 vCPUs (AMD EPYC).", "Our DFT code, r²SCAN+SOC single point with density of states (20 atoms, 75 k-points, 600-point k-mesh for the density of states): 1.9 min on 16 vCPUs (AMD EPYC).", "Together these used 3.3 vCPU-hours."]}}